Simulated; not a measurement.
{"formula": "Bi4Si3O12", "space_group": "I-43d", "property": "the elastic constants, and the bulk, shear and Young's moduli", "method": {"name": "small strains, starting from the crystal as relaxed in vdW-DF3-opt2", "program": "VASP 6.6.1", "run_in": "vdW-DF3-opt2", "as_run": ["VASP strained the relaxed crystal, in vdW-DF3-opt2."], "in_general": "The cell is strained slightly along each independent direction, its atoms are relaxed, and the elastic constants are read from the stresses, in the ground state's own method and magnetic order. The moduli are Hill's means for a dense polycrystal at 0 K. They say how a perfect crystal gives at first, and nothing of when it yields or breaks. Our DFT code, VASP or ABINIT gives the forces and stresses, and our own scripts fit the constants to them. Outside our DFT code they also relax the atoms, and they correct VASP's stress for its cutoff."}, "notes": ["VASP strained the relaxed crystal, in vdW-DF3-opt2."], "values": {"bulk_modulus_in_GPa": 68, "shear_modulus_in_GPa": 53, "Young's_modulus_in_GPa": 126}, "structure": {"cell": {"a": 10.31}, "sites": [["Bi", "16c", 0.0813, 0.0813, 0.0813], ["Si", "12a", 0.375, 0, 0.25], ["O", "48e", 0.0386, 0.1195, 0.6895]], "relaxed_in": "vdW-DF3-opt2", "starting_structure": "a measured one from the Crystallography Open Database"}, "notes_on_the_results": {"notes": ["Elastic constants in GPa (atoms relaxed under strains of about 1%): C₁₁ = 145, C₁₂ = 28.6, C₄₄ = 50.0.", "A polycrystal, by Hill's mean: bulk modulus 67.5 GPa, shear modulus 53.2 GPa, Young's modulus 126 GPa, Poisson's ratio 0.19."]}, "run_times": {"this_calculation": ["The learned potential PET-OMat, finite-difference Hessian to precondition DFT's relaxation, 3 runs (38 atoms): 6 to 8 s each on 4 vCPUs (AMD EPYC), summing to 22 s.", "VASP, vdW-DF3-opt2 relaxation in a fixed cell for the elastic constants, 3 runs (38 atoms, 32 k-points): from 3.8 min (2 steps) to 14 min (4 steps) on 32 vCPUs, summing to 32 min.", "Together these used 17 vCPU-hours."]}}